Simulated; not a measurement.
{"formula": "C16H22N4NiO10S2", "space_group": "P-1", "property": "band gap", "method": {"name": "HSE06, without phonons or spin–orbit coupling", "program": "dft", "known_error": "In our tests on 44 magnetic insulators of 3d metals, HSE06 missed the measured gap, mostly an edge of absorption, by 0.7 eV on average, and was usually too wide."}, "notes": ["The least direct gap is taken within one spin.", "Excitations within a partly filled d shell can absorb light far below this gap.", "Coordinates of k are in the reciprocal axes of the conventional cell.", "The remaining notes are on the crystal's structure and ground state.", "r²SCAN+rVV10 can choose the wrong magnetic order, or give one to a crystal that really has none."], "caution": "The crystal's structure or ground state is in some doubt; see the notes after the results.", "values": {"band_gap_eV": 3.7, "gap_type": "between opposite spins", "valence_top_at": "zone-boundary point k = (0, 0, 0.5)", "conduction_bottom_at": "zone-boundary point k = (0.5, −0.5, 0)", "least_direct_gap_eV": 3.71, "least_direct_gap_at": "zone-boundary point k = (0, 0, 0.5)"}, "structure": {"cell": {"a": 8.233, "b": 8.507, "c": 9.055, "alpha": 107.15, "beta": 102.87, "gamma": 111.88}, "sites": [["N", "2i", 0.2243, 0.9522, 0.0669], ["N", "2i", 0.4029, 0.8159, 0.0452], ["H", "2i", 0.0554, 0.7727, 0.2597], ["H", "2i", 0.0879, 0.0265, 0.7455], ["H", "2i", 0.1173, 0.1388, 0.341], ["H", "2i", 0.1504, 0.7248, 0.8402], ["H", "2i", 0.1993, 0.2952, 0.9698], ["H", "2i", 0.2987, 0.3417, 0.1504], ["H", "2i", 0.3355, 0.7262, 0.3396], ["H", "2i", 0.3526, 0.5443, 0.5003], ["H", "2i", 0.3945, 0.1533, 0.3207], ["H", "2i", 0.3818, 0.0185, 0.709], ["H", "2i", 0.4507, 0.729, 0.9907], ["Ni", "1a", 0, 0, 0], ["C", "2i", 0.0611, 0.6934, 0.3331], ["C", "2i", 0.0817, 0.4871, 0.5224], ["C", "2i", 0.0865, 0.3828, 0.6196], ["C", "2i", 0.2201, 0.6666, 0.3781], ["C", "2i", 0.2452, 0.8183, 0.9669], ["C", "2i", 0.2297, 0.565, 0.4692], ["C", "2i", 0.3761, 0.0387, 0.2156], ["C", "2i", 0.4887, 0.9554, 0.2035], ["O", "2i", -0.0011, 0.9209, 0.7571], ["O", "2i", 0.1719, 0.2828, 0.0665], ["O", "2i", 0.2562, 0.2508, 0.7886], ["O", "2i", 0.3133, 0.2565, 0.5377], ["O", "2i", 0.4465, 0.5462, 0.7857], ["S", "2i", 0.2907, 0.3569, 0.6867]], "relaxed_in": "r²SCAN+rVV10", "starting_structure": "a measured one from the Crystallography Open Database"}, "ground_state": {"method": "r²SCAN+rVV10", "program": "dft", "energy_above_hull_meV_per_atom": 183, "band_gap_eV": 2.67, "magnetic_order": "ferromagnetic", "kind_of_order_is_decided_in_this_method": false}, "notes_on_the_results": {"notes": ["The valence top is in the minority spin, and the conduction bottom in the other.", "The remaining notes are on the crystal's structure and ground state.", "Its volume ends 6% smaller than in the measured structure from which it began. The calculation leaves out thermal and zero-point expansion.", "The magnetic order is undecided, since the lowest states are too close to rank with confidence. The spins lie 8.2 Å or more apart and hardly couple, so they would be paramagnetic at all but the lowest temperatures."]}, "run_times": {"this_property": ["HSE06 single point with band energies (55 atoms, 18 k-points, bands at 6 k-points, spin-polarised): 90 s on 32 vCPUs (Intel Xeon)."]}}